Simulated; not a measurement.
{"formula": "CuPdCl6", "space_group": "C2/m", "property": "relaxed structure and formation energy", "method": {"name": "r²SCAN+U+rVV10 (U = 3 eV on Cu)", "program": "dft", "known_error": "On oxides, oxysalts and halides of mono- and divalent Cu in our tests, each left out of the fit of its elements' energies, it missed measured formation enthalpies by 0.02 eV per atom on average. Its competing phases and elements may have used any of our builds. Put on one zero, their energies agreed within 0.13 meV per atom in nine of ten, but about one magnetic run in fifty ended in another state."}, "notes": ["A learned potential took the relaxation's first steps, and DFT finished it. No distortion of lower symmetry was looked for, except any that an order of spins or orbitals brings, so the crystal may be unstable against one.", "The hull is built from a list of measured and predicted phases of these elements, in the same method. Most of those were relaxed by a learned potential and then loosely by DFT, which in a few left the potential's cell as it was.", "The energies of the metals with a U, and of O₂, F₂ and Cl₂, each have a shift that is fitted to measured formation enthalpies.", "A label such as Cl1 counts that element's sites, in the structure's order.", "The formation energy is relative to Cu's fitted energy, fcc Pd (ferromagnetic in r²SCAN+rVV10, unlike the real metal; the moments lower that metal by about 10 meV per Pd atom) and Cl₂'s fitted energy.", "Our list of phases has no other structure of this formula, so none was compared.", "Its gap is called direct or indirect in the zone of the magnetic cell, which is twice as large as the crystal's primitive cell and folds its bands.", "In our tests on five chlorides and bromides, the gap in r²SCAN with a U was up to 1.5 eV too narrow.", "r²SCAN+U+rVV10 can choose the wrong magnetic order, or give one to a crystal that really has none.", "Where Cu is beyond divalent, the gap and the moments can be false: r²SCAN with a U gave both to LaCuO₃, whose films are paramagnetic metals (Wang et al., arXiv:2504.07369, 2025)."], "caution": "Some of these results are doubtful; see the notes after them.", "values": {"formation_energy_eV_per_atom": -0.558, "energy_above_hull_meV_per_atom": 24, "band_gap_eV": 0.27, "gap_is_direct": true, "least_direct_gap_eV": 0.27, "density_g_per_cm3": 3.66, "volume_Å3_per_atom": 21.71, "magnetic_order": "antiferromagnetic", "kind_of_order_is_decided_in_this_method": true, "net_moment_μB_per_formula_unit": 0.0, "dimensions_of_bonding": 2, "is_polar": false, "nearest_neighbours_Å": {"Cu–Cl": 2.29, "Pd–Cl": 2.33}, "neighbours": {"Cu": "6 Cl (4 at 2.29 and 2 at 2.77 Å) [CuCl₆ octahedron, uneven bonds, angles 87 to 93°]", "Pd": "6 Cl at 2.33 Å [PdCl₆ octahedron, angles 85 to 95°]", "Cl1": "1 Pd at 2.33 Å and 1 Cu at 2.77 Å (Pd–Cl–Cu 180°)", "Cl2": "1 Cu at 2.29 Å and 1 Pd at 2.33 Å (Cu–Cl–Pd 94°)"}, "shortest_distances_of_other_pairs_Å": {"Cu–Pd": 3.39}, "lowest_mixture_of_other_formulas": [{"formula": "PdCl4", "space_group": "Pbca", "share_of_atoms": 0.625, "formation_energy_eV_per_atom": -0.479, "structure_is_by_analogy": true}, {"formula": "CuCl2", "space_group": "C2/m", "share_of_atoms": 0.375, "formation_energy_eV_per_atom": -0.754, "structure_is_from": "the Materials Project"}], "energy_above_that_mixture_meV_per_atom": 24}, "structure": {"cell": {"a": 6.12, "b": 10.059, "c": 6.117, "beta": 112.67}, "sites": [["Cu", "2a", 0, 0, 0], ["Pd", "2d", 0, 0.5, 0.5], ["Cl", "4i", 0.272, 0, 0.7289], ["Cl", "8j", 0.2455, 0.1563, 0.246]], "relaxed_in": "r²SCAN+U+rVV10 (U = 3 eV on Cu)", "before_relaxation": {"source": "a calculated one from the Alexandria database", "space_group": "C2/m", "cell": {"a": 6.312, "b": 10.992, "c": 6.309, "beta": 113.96}, "sites": [["Cu", "2a", 0, 0, 0], ["Pd", "2d", 0, 0.5, 0.5], ["Cl", "4i", 0.2777, 0, 0.7227], ["Cl", "8j", 0.2459, 0.1433, 0.2462]]}}, "notes_on_the_results": {"notes": ["Through its 6 Cl, Cu shares edges with 2 Pd, and corners with 2 Pd. Through its 6 Cl, Pd shares edges with 2 Cu, and corners with 2 Cu.", "The strongest bonds, judged by their lengths, form layers, and the shortest contact between those is Cl–Cl at 3.46 Å.", "Occupations of the d shells' natural orbitals, out of 1 for each spin, with U = 3 eV on Cu: Cu, majority 1.00 × 3, 0.99, 0.98 and minority 1.00 × 3, 0.98, 0.48.", "The electrons with a U may settle in several states, and this is the lowest that a search found in this cell."]}, "run_times": {"relaxation_and_ground_state": ["The learned potential PET-MAD, first guess at the structure, which DFT may not use (8 atoms): 12 s on 4 vCPUs (AMD EPYC).", "r²SCAN+U+rVV10 single point, 5 runs (8 atoms): from 6 s (63 k-points, spin-polarised) to 12 s (120 k-points, spin-polarised, light settings) on 4 vCPUs (AMD EPYC), summing to 40 s.", "r²SCAN+U+rVV10 single point, 17 runs (spin-polarised): from 4 s (8 atoms, 144 k-points, light settings) to 14 s (16 atoms, 80 k-points, light settings) on 16 vCPUs, summing to 1.9 min.", "r²SCAN+U+rVV10 search for the lowest filling of the orbitals, 2 runs (spin-polarised, light settings): 8 s (8 atoms, 20 k-points) and 13 s (16 atoms, 12 k-points) on 4 vCPUs (AMD EPYC).", "r²SCAN+U+rVV10 relaxation, 3 runs (spin-polarised): from 8 s (8 atoms, 96 k-points, 7 steps) to 35 s (16 atoms, 108 k-points, 3 steps) on 16 vCPUs, summing to 60 s.", "r²SCAN+U+rVV10 single point with band energies, 3 runs (16 atoms, 108 k-points, spin-polarised): from 20 s (bands at 90 k-points) to 36 s (bands at 250 k-points) on 16 vCPUs, summing to 87 s.", "Together these used 74 vCPU-minutes."]}}